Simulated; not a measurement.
{"formula": "KIO4", "space_group": "I4_1/a", "property": "lattice thermal conductivity", "of": {"temperature_K": 600}, "method": {"name": "the phonons' Boltzmann equation with three-phonon, four-phonon and isotope scattering, and wave-like tunnelling between branches, on forces from r²SCAN", "program": "The DFT code, phono3py 4.13 and FourPhonon 1.3, with our own scripts for the force constants", "known_error": "In our tests near 300 K, some in PBEsol, crystals that were too anharmonic for this method or had imaginary modes came out at 0.3 to 4 times the measured value."}, "notes": ["The crystal is taken as perfectly ordered, and any mixing of its elements on one kind of site, as in a solid solution, would usually lower the conductivity, and greatly if their masses differ widely.", "Wavevectors q are in the reciprocal axes of the conventional cell.", "The values leave out spin–orbit coupling.", "The remaining notes are on the crystal's structure and ground state.", "The gap in r²SCAN is typically 20 to 30% too narrow, by our tests."], "caution": "Some of these results are doubtful; see the notes after them.", "values": {"conductivity_W_per_m_K": null}, "structure": {"origin_choice": 2, "cell": {"a": 5.746, "c": 12.481}, "sites": [["K", "4a", 0, 0.25, 0.125], ["I", "4b", 0, 0.25, 0.625], ["O", "16f", 0.1334, 0.0314, 0.7046]], "relaxed_in": "r²SCAN", "starting_structure": "a calculated one from the Materials Project"}, "ground_state": {"method": "r²SCAN", "program": "dft", "energy_above_hull_meV_per_atom": 78, "magnetic_order": "none"}, "notes_on_the_results": {"notes": ["The conductivity isn't settled, since at 600 K the calculated widths of its phonons are on average 9.7% of their frequencies, and we trust this perturbation theory only up to 8%. Without four-phonon scattering, whose calculated rates are unsure once they are so high, the mean width would be 5.3%. The fitted force constants give no imaginary phonon.", "The solution itself came to 0.78 W/(m K), as a mean over directions. That and the figures below may be far off, and count as no values. In our tests, crystals that were too anharmonic mostly came out at 0.4 to 0.9 times their measured conductivities, but CuI at 4 times. The force constants were fitted to the forces in 118 randomly displaced supercells, with Born charges found by perturbation theory with r²SCAN.", "By direction, the solution came to 0.77 W/(m K) in the plane of a and b, and 0.80 along c.", "The heat capacity is 2.22 MJ/(m³ K). In displacements as large as classical thermal motion's, the cubic forces are 25% of the harmonic ones. The strongest bonds set that figure, which says little of a loosely held atom. Over all the modes, most of which carry little heat, the phonons' widths are on average 9.7% of their frequencies, and would be 5.3% without four-phonon scattering. Four-phonon collisions make 19% of the scattering of those that carry the heat.", "Half of the heat is carried by phonons below 40 cm⁻¹, and nine tenths below 113, in a spectrum that reaches 883 and whose widest gap runs from 344 to 809. Half is carried by free paths of over 4.6 nm, in modes that hold 1.2% of the heat capacity. Half is carried by phonons that are faster than 1.8 km/s, and half by those that live longer than 2.2 ps. These medians follow whichever modes still carry the heat, so more scattering can raise them.", "By frequency, in steps of 20 cm⁻¹ from zero, the shares of the heat are 18, 32, 28, 9, 2, 2, 2, 1 and 0%, with 5% above 180. By branch, counted from the lowest at each wavevector, the first 6 carry 32, 24, 25, 3, 3 and 2%, and the other 30 together 11%.", "These are the 8 modes with the largest shares of the heat on this mesh of 810 wavevectors, each with its number of equivalent wavevectors, its frequency, speed and lifetime, and their joint share: branch 3 at q = (1/9, 0, 0), ×4, 22 cm⁻¹, 3.4 km/s, 8.1 ps, 4.1%; branch 3 at q = (1/9, 0, 1/5), ×8, 29 cm⁻¹, 3.3 km/s, 4.6 ps, 3.5%; branch 1 at q = (1/9, 1/9, 0), ×4, 15 cm⁻¹, 2.0 km/s, 19 ps, 2.8%; branch 1 at q = (1/9, 0, 1/5), ×8, 15 cm⁻¹, 1.8 km/s, 11 ps, 2.3%; branch 3 at q = (0, 0, 1/5), ×2, 18 cm⁻¹, 3.3 km/s, 12 ps, 2.2%; branch 1 at q = (1/9, 1/9, 1/5), ×8, 18 cm⁻¹, 1.8 km/s, 10 ps, 2.0%; branch 2 at q = (1/9, 0, 0), ×4, 14 cm⁻¹, 2.5 km/s, 7.4 ps, 2.0%; branch 1 at q = (1/9, 0, 0), ×4, 13 cm⁻¹, 2.0 km/s, 10 ps, 1.8%. The modes nearest Γ also stand for the longer waves that the mesh misses, so their shares, and those of the lowest frequencies, depend on the mesh. The four-phonon rates are sampled at random, so the lifetime and share of a mode that is scattered mostly that way can be far off.", "It would be 29% higher without four-phonon scattering, the same with one isotope of each element, and the same by relaxation times. Tunnelling between modes gives 41% of it, or 0.32 W/(m K), which is left out of the shares of the heat above. Our own correction for the longest sound waves, which phono3py's mesh samples poorly, gives 7% of the conductivity. In grains of 100 nm, whose walls scatter every phonon, it is 0.74 W/(m K), or 95% as much. That includes 0.32 W/(m K) of tunnelling, which was calculated again with the walls' scattering added to the modes' widths. Of the heat in those grains, tunnelling aside, half is carried below 42 cm⁻¹ and nine tenths below 119, and the lowest three branches carry 79%. With tunnelling, the conductivity within such a grain is 0.73 W/(m K) along a, 0.73 along b and 0.76 along c. Tunnelling isn't calculated again for the mean values without four-phonon scattering and with one isotope of each element, but is held at 0.32 W/(m K).", "By the fitted force constants, the lowest optical mode at Γ is 71 cm⁻¹, moving the atoms mostly along c, with 66% of its kinetic energy on I, 22% on O and 13% on K; and the lowest mode of the waves that double the cell, at the zone-boundary point q = (0, 0, 1), is 48 cm⁻¹, moving the atoms mostly perpendicular to c, with 53% of its kinetic energy on I, 32% on O and 15% on K. A mode can be low because its atoms are heavy, so these shares needn't show which atom is held most loosely.", "At 600 K its phonons are strongly damped. Heat then also shifts their frequencies, which is left out, and can change the value by a third or more.", "A separate calculation of its harmonic spectrum, by frozen waves, found no imaginary mode at its own wavevectors."]}, "run_times": {"this_property": ["Drawing of randomly displaced supercells: 2 s on 4 vCPUs (AMD EPYC).", "r²SCAN single point, 56 runs: from 7 s (48 atoms, 2×2×2 k-mesh) to 15 s (60 atoms, 6 k-points) on 16 vCPUs, summing to 8.9 min.", "r²SCAN single point, 66 runs: from 11 s (36 atoms, 4 k-points) to 27 s (60 atoms, 4 k-points) on 4 vCPUs (AMD EPYC), summing to 22 min.", "r²SCAN DFPT permittivity and Born charges with their ground state (12 atoms, 4×4×4 k-mesh, further k-points of its own for the field's response): 9 s on 16 vCPUs (AMD EPYC).", "phono3py and FourPhonon, phonon Boltzmann transport with three-phonon scattering and randomly sampled four-phonon processes, after a fit of force constants to given forces (12 atoms, 810 three-phonon q-points): 3.8 min on 16 vCPUs (AMD EPYC).", "Together these used 4.9 vCPU-hours."]}}